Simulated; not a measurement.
{"formula": "ZnBeSe2", "space_group": "R3m", "property": "refractive index and optical absorption", "method": {"name": "r²SCAN by independent particles, moved to HSE06's gap, without excitons, local fields, phonons or spin–orbit coupling", "program": "dft", "known_error": "In our tests on 54 crystals with direct gaps over 1.2 eV, it missed the refractive index measured below the gap by 3% on average, while Abbe numbers were about a quarter too high, and absorption near the edge was often only half the measured."}, "notes": ["The onsets share the error of HSE06's gap. In our tests on 150 semiconductors to which it gave 1 to 4 eV, HSE06 missed the measured gap by 0.3 eV on average, and was up to about 1 eV too narrow in ionic ones.", "The remaining notes are on the crystal's structure and ground state.", "The gap in r²SCAN is typically 20 to 30% too narrow, by our tests."], "caution": "Some of these results are doubtful; see the notes after them.", "values": {"refractive_index_at_long_wavelengths": 2.4, "electronic_permittivity": 5.77, "refractive_index_at_589_nm": 2.51, "refractive_index_at_589_nm_by_polarisation": {"across c": 2.49, "along c": 2.53}, "birefringence_at_long_wavelengths": 0.032, "birefringence_at_589_nm": 0.036, "abbe_number": 18, "onset_of_direct_absorption_at_1_per_μm_eV": 3.46, "onset_above_band_gap_eV": 0.1, "onset_of_direct_absorption_at_10_per_μm_eV": 4.48, "direct_absorption_at_589_nm_per_μm": 0, "efficiency_of_an_ideal_solar_cell_0.5_μm_thick_by_direct_absorption_percent": 1.3}, "structure": {"cell": {"a": 3.831, "c": 18.848}, "sites": [["Zn", "3a", 0, 0, 0], ["Be", "3a", 0, 0, 0.4991], ["Se", "3a", 0, 0, 0.1293], ["Se", "3a", 0, 0, 0.6169]], "relaxed_in": "r²SCAN", "starting_structure": "a calculated one from the Alexandria database"}, "ground_state": {"method": "r²SCAN", "program": "dft", "energy_above_hull_meV_per_atom": 42, "magnetic_order": "none"}, "notes_on_the_results": {"notes": ["Every transition is moved up by 0.51 eV, which makes the least direct gap 3.40 eV, as in HSE06. The band gap in HSE06 is 3.35 eV, and without phonons nothing is absorbed between the two.", "The transition across r²SCAN's least direct gap, at Γ, is allowed: its Kane energy 2|p|²/m is 8.95 eV, as a mean over polarisations (13 across c and 0.00 along c). That is summed over the 2 transitions within about 0.03 eV of the lowest.", "Some polarisation reaches 1 per μm at 3.43 eV, and at 3.72 eV all of them do, a spread of 0.29 eV. By axis, it is first reached at 3.43 eV across c and 3.72 eV along c.", "Up to 10 eV, the mean ε₂, smoothed by 0.1 eV, has a peak of 18 at 6.6 eV.", "Spin–orbit coupling, which is left out, narrows the least direct gap by 0.15 eV, and may move the onsets by as much."]}, "run_times": {"this_property": ["HSE06 single point with band energies (4 atoms, 108 k-points, bands at 1 k-point): 8 s on 16 vCPUs (AMD EPYC).", "r²SCAN single point with independent-particle optics (4 atoms, 242 k-points, 121-point k-mesh for the optics, 40 bands, k·p interpolation between the k-points): 14 s on 4 vCPUs (AMD EPYC).", "r²SCAN single point with independent-particle optics (4 atoms, 242 k-points, 1 k-point for the optics, 9 empty bands): 9 s on 4 vCPUs (AMD EPYC).", "Together these used 3.7 vCPU-minutes."]}}